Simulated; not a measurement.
{"formula": "MnNpSn2S5", "space_group": "Cmc2_1", "property": "relaxed structure and formation energy", "method": {"name": "r²SCAN+rVV10", "program": "dft", "known_error": "On compounds of Pa to Cm in our tests, with or without rVV10, it missed over 50 measured formation enthalpies by 0.07 to 0.08 eV per atom and 147 volumes by 2.2% on average."}, "notes": ["A learned potential took the relaxation's first steps, and DFT finished it. No distortion of lower symmetry was looked for, except any that an order of spins or orbitals brings, so the crystal may be unstable against one.", "The values with spin–orbit coupling rest on a further run, with no atom moved and the spins started along c. All the others leave it out. With Pa to Cm we haven't tested the coupling's effect on the formation energy against measurement, and it can differ much between functionals and between programs.", "The hull is built from a list of measured and predicted phases of these elements, in the same method. Most of those were relaxed by a learned potential and then loosely by DFT, which in a few left the potential's cell as it was.", "In our tests the cohesive energies of 22 transition metals missed by 0.4 eV per atom on average, and a compound carries its elements' errors in proportion.", "In our tests the cohesive energies of Th to Cm missed by up to 1 eV per atom.", "A label such as Sn1 counts that element's sites, in the structure's order.", "Our list of phases has no other structure of this formula, so none was compared.", "A partly filled 5f shell has several states in r²SCAN, and a calculation can end in one that is up to 0.1 eV per atom above the lowest, with another gap and another ranking of the magnetic orders.", "The moments on neptunium are the spins alone, without the orbital moment, which opposes the spin and is usually as large or larger. The real moments on neptunium, and their order, may be quite different, or they may vanish.", "Neptunium has no stable isotope, so this crystal is radioactive.", "r²SCAN+rVV10 can choose the wrong magnetic order, or give one to a crystal that really has none."], "caution": "Some of these results are doubtful; see the notes after them.", "structure": {"cell": {"a": 3.987, "b": 17.998, "c": 12.304}, "sites": [["Mn", "4a", 0, 0.0582, 0], ["Np", "4a", 0, 0.2851, 0.4366], ["Sn", "4a", 0, 0.3734, 0.7911], ["Sn", "4a", 0, 0.403, 0.1713], ["S", "4a", 0, -0.0021, 0.1698], ["S", "4a", 0, 0.1356, 0.4372], ["S", "4a", 0, 0.1851, 0.0754], ["S", "4a", 0, 0.2263, 0.7889], ["S", "4a", 0, 0.4362, 0.3929]], "relaxed_in": "r²SCAN+rVV10", "before_relaxation": {"source": "a calculated one from the Alexandria database", "space_group": "Cmc2_1", "cell": {"a": 3.999, "b": 19.118, "c": 12.248}, "sites": [["Mn", "4a", 0, 0.0665, 0], ["Np", "4a", 0, 0.291, 0.4259], ["Sn", "4a", 0, 0.3593, 0.7891], ["Sn", "4a", 0, 0.412, 0.1651], ["S", "4a", 0, 0.003, 0.1624], ["S", "4a", 0, 0.1507, 0.4364], ["S", "4a", 0, 0.1823, 0.0677], ["S", "4a", 0, 0.2202, 0.779], ["S", "4a", 0, 0.435, 0.3919]]}}, "values": {"formation_energy_eV_per_atom": -1.028, "energy_above_hull_meV_per_atom": 82, "cohesive_energy_eV_per_atom": 4.44, "band_gap_eV": 0.71, "gap_is_direct": false, "least_direct_gap_eV": 0.86, "density_g_per_cm3": 5.19, "volume_Å3_per_atom": 24.52, "magnetic_order": "antiferromagnetic", "kind_of_order_is_decided_in_this_method": true, "net_moment_μB_per_formula_unit": 0.0, "formation_energy_with_spin_orbit_eV_per_atom": -1.019, "band_gap_with_spin_orbit_eV": 0.67, "dimensions_of_bonding": 2, "is_polar": true, "nearest_neighbours_Å": {"Mn–S": 2.35, "Sn–S": 2.63, "Np–S": 2.68}, "neighbours": {"Mn": "4 S (1 at 2.35, 2 at 2.39 and 1 at 2.47 Å) [MnS₄, with angles of 95, 100, 113 and 121°]", "Np": "6 S at 2.68 to 2.77 Å [NpS₆ octahedron, angles 84 to 101°]", "Sn1 and Sn2": "3 S at 2.63 to 2.79 Å [SnS₃ trigonal pyramid]", "S1": "1 Mn at 2.35 Å and 2 Sn at 2.63 Å", "S2": "2 Sn at 2.69 Å and 1 Np at 2.69 Å", "S3": "1 Mn at 2.47 Å and 2 Np at 2.68 Å", "S4": "1 Sn at 2.65 Å and 2 Np at 2.70 Å", "S5": "2 Mn at 2.39 Å (113° apart), 1 Np at 2.77 Å and 1 Sn at 2.79 Å"}, "shortest_distances_of_other_pairs_Å": {"Mn–Np": 3.54, "Np–Sn": 3.89, "Mn–Mn": 3.99, "Np–Np": 3.99, "Sn–Sn": 3.99}, "lowest_mixture_of_other_formulas": [{"formula": "Np3S5", "space_group": "Pnma", "share_of_atoms": 0.296, "formation_energy_eV_per_atom": -2.07, "structure_is_from": "the Materials Project"}, {"formula": "SnS", "space_group": "Pnma", "share_of_atoms": 0.296, "formation_energy_eV_per_atom": -0.522, "structure_is_from": "the Materials Project"}, {"formula": "MnS", "space_group": "F-43m", "share_of_atoms": 0.222, "formation_energy_eV_per_atom": -1.103, "structure_is_from": "the Materials Project"}, {"formula": "Sn2S3", "space_group": "Pnma", "share_of_atoms": 0.185, "formation_energy_eV_per_atom": -0.523, "structure_is_from": "the Materials Project"}], "energy_above_that_mixture_meV_per_atom": 82}, "notes_on_the_results": {"notes": ["Through its 4 S, Mn shares edges with 2 Np, and corners with 2 Mn (Mn–S–Mn 113°) and 4 Sn. Through its 6 S, Np shares edges with 2 Mn, 2 Np and 2 Sn, and a corner with 1 Sn. Through its 3 S, Sn1 shares edges with 2 Np, and corners with 2 Sn (Sn–S–Sn 96°). Through its 3 S, Sn2 shares corners with 4 Mn, 1 Np and 2 Sn (Sn–S–Sn 99°).", "The strongest bonds, judged by their lengths, form layers, and the shortest contact between those is Sn–S at 3.40 Å.", "The formation energy is relative to antiferromagnetic δ-Mn (lower in r²SCAN+rVV10 than its usual form), α-Np, grey Sn and orthorhombic S₈.", "The MnS in the mixture lies 13 meV per atom below its usual form, which is in space group Fm-3m (COD 9008675).", "In its magnetic order, a distortion shifts atoms by up to 0.01 Å, which is averaged out in the structure that is given.", "Its gap is called direct or indirect in the zone of the magnetic cell, which is twice as large as the crystal's primitive cell and folds its bands. r²SCAN puts the filled 5f levels of neptunium too high and the empty ones too low, so the real gap may be much wider than r²SCAN's."]}, "run_times": {"relaxation_and_ground_state": ["The learned potential PET-OMat, first guess at the structure, which DFT may not use (18 atoms): 10 s on 4 vCPUs (AMD EPYC).", "r²SCAN+rVV10 single point, 3 runs (18 atoms, spin-polarised): from 3.4 min to 9.1 min (both of those: 24 k-points, light settings) on 4 vCPUs (Intel Xeon), summing to 18 min.", "r²SCAN+rVV10 single point, 17 runs (spin-polarised): from 46 s (18 atoms, 24 k-points, light settings) to 21 min (72 atoms, 24 k-points, light settings) on 16 vCPUs (Intel Xeon), summing to 74 min.", "r²SCAN+rVV10 relaxation, 5 runs (spin-polarised): from 4.2 min (18 atoms, 81 k-points, 2 steps) to 23 min (36 atoms, 24 k-points, 13 steps) on 16 vCPUs (Intel Xeon), summing to 61 min.", "r²SCAN+rVV10 single point with band energies, 4 runs (36 atoms, spin-polarised): from 5.0 min (20 k-points, bands at 12 k-points) to 11 min (40 k-points, bands at 79 k-points) on 16 vCPUs, summing to 36 min.", "r²SCAN+rVV10+SOC single point with band energies (36 atoms, 20 k-points, bands at 12 k-points): 51 min on 16 vCPUs (Intel Xeon).", "Together these used 60 vCPU-hours."]}}